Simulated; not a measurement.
{"formula": "AcUZrO6", "space_group": "P-31c", "property": "effective masses", "method": {"name": "r²SCAN+U without spin–orbit coupling or phonons, as the bare bands' conductivity masses, averaged over each edge's carriers at 300 K", "program": "The DFT code and BoltzTraP2 26.3.1"}, "notes": ["A carrier's mass is the harmonic mean over directions.", "The distance to the next band is the least at one k-point, among the states within 0.1 eV of the edge.", "A density-of-states mass is that of one band with both spins which would hold as many carriers.", "The moments are held in their order, which a real crystal may have lost at 300 K. Another order, even of nearly the same energy, can halve or double a heavy mass.", "Values are capped at 50 mₑ. A heavier mass is only rough, and the interpolation's noise can make it far too light.", "These masses can depend strongly on the U, and with the same U two codes differed by a quarter in one of our tests. Real carriers in such a crystal may hop as small polarons, which are left out.", "In reality an actinide's 5f bands are much changed by spin–orbit coupling and by correlation, which are left out, so the figures for any edge that is made of them are only a rough guide.", "Coordinates of k are in the reciprocal axes of the conventional cell.", "The remaining notes are on the crystal's structure and ground state.", "The ground state's moments on uranium are the spins alone, without the orbital moments that spin–orbit coupling brings. The real moments on uranium, and their order, may be quite different, or they may vanish.", "In our tests on UO₂, CeO₂ and CeF₃, the gap in r²SCAN+U was about 1 to 3 eV too narrow (against the measured gaps in Chen and Kaltsoyannis, J. Phys. Chem. C 126, 11426, 2022; Lukens et al., Chemical Science, 2023; and Itoh et al., Journal of Luminescence, 2009).", "With spin–orbit coupling a gap in r²SCAN+U is usually too narrow, so it needn't be nearer the real one than the gap without.", "r²SCAN+U can choose the wrong magnetic order, or give one to a crystal that really has none."], "caution": "Some of these results are doubtful; see the notes after them.", "values": {"electron_mass_mₑ": 7.2, "electron_masses_by_direction_mₑ": {"in the ab plane": 5.2, "along c": 30}, "electron_density_of_states_mass_mₑ": 11, "effective_density_of_conduction_states_at_300_K_per_cm3": 9.6e+20, "conduction_bottom_at": "near k = (0.27, 0, 0)", "distance_to_the_next_conduction_band_of_its_spin_eV": 0.0, "distance_to_the_conduction_bottom_of_the_other_spin_eV": 0.27, "hole_mass_mₑ": "over 50", "hole_masses_by_direction_mₑ": {"in the ab plane": "over 50", "along c": "over 50"}, "hole_density_of_states_mass_mₑ": 25, "effective_density_of_valence_states_at_300_K_per_cm3": 3.2e+21, "valence_top_at": "Γ", "distance_to_the_next_valence_band_of_its_spin_eV": 0.0, "distance_to_the_valence_top_of_the_other_spin_eV": 1.3}, "structure": {"cell": {"a": 5.715, "c": 10.375}, "sites": [["Ac", "2b", 0, 0, 0], ["U", "2c", "1/3", "2/3", 0.25], ["Zr", "2d", "2/3", "1/3", 0.25], ["O", "12i", 0.0059, 0.3686, 0.6429]], "relaxed_in": "r²SCAN+U (U = 1 eV on uranium)", "starting_structure": "a calculated one from the Alexandria database"}, "ground_state": {"method": "r²SCAN+U", "program": "dft", "energy_above_hull_meV_per_atom": 64, "magnetic_order": "ferromagnetic", "kind_of_order_is_decided_in_this_method": false}, "notes_on_the_results": {"notes": ["The valence band comes within 0.02 eV of its top at a point near k = (0.27, 0, 0) too.", "Holes, whose edge lies at Γ: 160 mₑ in the ab plane and 58 along c, with a harmonic mean of 100. Their band comes within 0.02 eV of that edge at a point near k = (0.27, 0, 0), where the gap counts as direct. Their density-of-states mass, that of one band with both spins which would hold as many carriers as all their valleys do, is 25.1 mₑ. At the edge's own wavevector, the next band of its spin lies 0.08 eV lower. Among the states within 0.1 eV of the edge, that vertical distance falls to zero. The other spin's edge lies about 1.30 eV lower.", "The remaining notes are on the crystal's structure and ground state.", "The magnetic order is undecided, since the lowest states are too close to rank with confidence."], "on_the_method": {"known_error": "We have no test on magnets or on bands as narrow as its electrons' and holes', whose masses depend strongly on the functional and the U, and whose real carriers often hop as small polarons."}}, "run_times": {"this_property": ["r²SCAN+U single point with band energies, 4 runs (18 atoms, 196 k-points, spin-polarised): from 63 s (bands at 28 k-points) to 2.2 min (bands at 320 k-points) on 16 vCPUs (Intel Xeon), summing to 6.8 min.", "BoltzTraP2, band interpolation and Boltzmann transport (18 atoms, 18 bands, 153 irreducible k-points): 6 s on 4 vCPUs (AMD EPYC).", "Together these used 1.8 vCPU-hours."]}}